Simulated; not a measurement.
{"formula": "Ag2Ta4O11", "space_group": "R-3c", "property": "point defect", "of": {"defect": "interstitial Ta"}, "method": {"name": "HSE06 supercell at one k-point, with the atoms held where r²SCAN left them after a search in PBEsol, and corrected for its size", "program": "VASP 6.6.1, with our DFT code for the band gap and the permittivities, and pydefect 0.10.1 for the correction"}, "notes": ["Charges from +5 to +1 were calculated, in a supercell of 102 atoms whose images lie 10.8 Å apart. There, at one mean-value k-point, away from Γ, VASP relaxed 17 defect structures with PBEsol, and then, with r²SCAN, the best at each charge that the defect held. A relaxation stops, often at its first step in the second functional, once it is predicted to gain under 4 meV more in the first or 8 meV in the second, and that gain is counted. One that runs out of steps may have up to 50 meV left. The size correction (after Kumagai and Oba) uses a static permittivity of 59 to 107 by axis.", "Each charge's spin was chosen at a k-point that splits degenerate levels, and in PBEsol unless another came close there, so a higher one may be the true one. Only its likeliest places were calculated, so a lower one may have been missed. Only the nearest neighbours are listed, so longer bonds may be left out.", "The remaining notes are on the crystal's structure and ground state.", "r²SCAN puts Cu's and Ag's filled d levels too high, so such a compound's gap is typically 0.8 to 1.5 eV too narrow, and can close."], "caution": "Some of these results are doubtful; see the notes after them.", "values": {"host_band_gap_eV": 4.13, "stable_charges": [5, 4, 3, 2, 1, 0], "further_charges_may_be_stable": true, "transition_levels": [{"charges": "+5/+4", "above_valence_band_eV": 2.75, "below_conduction_band_eV": 1.38}, {"charges": "+4/+3", "above_valence_band_eV": 2.97, "below_conduction_band_eV": 1.16}, {"charges": "+3/+2", "above_valence_band_eV": 3.57, "below_conduction_band_eV": 0.56}, {"charges": "+2/+1", "above_valence_band_eV": 3.87, "below_conduction_band_eV": 0.26}, {"charges": "+1/0", "above_valence_band_eV": null, "below_conduction_band_eV": null}]}, "structure": {"cell": {"a": 6.213, "c": 36.957}, "sites": [["Ag", "12c", 0, 0, 0.1707], ["Ta", "6b", 0, 0, 0], ["Ta", "18e", 0.3635, 0, 0.25], ["O", "12c", 0, 0, 0.0932], ["O", "18e", 0.752, 0, 0.25], ["O", "36f", 0.0347, 0.2768, 0.531]], "relaxed_in": "r²SCAN", "starting_structure": "a calculated one from the Materials Project"}, "ground_state": {"method": "r²SCAN", "program": "our DFT code", "energy_above_hull_meV_per_atom": 0, "magnetic_order": "none"}, "notes_on_the_results": {"notes": ["VASP then ran HSE06 on five of the defect's structures and on the perfect cell, with the atoms held. Those are the states that were stable in r²SCAN or might become so, with any other spin that lay lowest in PBEsol but that neither of the two could hold, and the hybrid hasn't tested any other charge. The valence-band top is the perfect cell's highest level, moved by r²SCAN's step from its k-point to the true top, and the gap of 4.1 eV is HSE06's by our DFT code. These values leave out spin–orbit coupling, which narrows the ground state's gap by 0.04 eV.", "As the Fermi level rises through the gap, the defect's charge goes from +5 to +4, then +3, then +2, then +1, then 0. (+5/+4) lies 2.75 eV above the valence-band top and 1.38 eV below the conduction-band bottom. (+4/+3) lies 2.97 eV above the valence-band top and 1.16 eV below the conduction-band bottom. (+3/+2) lies 3.57 eV above the valence-band top and 0.56 eV below the conduction-band bottom. (+2/+1) lies 3.87 eV above the valence-band top and 0.26 eV below the conduction-band bottom. (+1/0) isn't settled: at a charge of 0, its electron might trap itself in so polar a crystal, and no distortion that would trap it was calculated. It isn't known whether the defect can turn negative.", "Counting from the valence-band top, the study from r²SCAN's energies, in the same gap, has (+5/+4) at 2.69 eV; (+4/+3) at 2.87 eV; (+3/+2) at 3.44 eV; (+2/+1) at 3.66 eV; (+1/0) not settled.", "At a charge of +3, it has 5 O at 1.93 to 2.33 Å. At a charge of +2, with one unpaired electron and 71% of the atoms' spin on one Ta and one Ag, it has 4 O at 1.98 to 2.11 Å. At a charge of +4, with one unpaired electron and 56% of the atoms' spin on one Ta, it has 5 O at 1.94 to 2.21 Å, and 2 Ag atoms have moved 0.7 Å away from it. At a charge of +1, it has 4 O at 1.98 to 2.19 Å, and 2 Ag atoms have moved 0.6 to 0.8 Å away from it. At a charge of +5, it has 6 O at 1.92 to 2.30 Å, and 2 Ag atoms have moved 0.7 Å away from it.", "Where Ta has a partly filled d or f shell, its levels are less sure, since its structures and spins come from semilocal functionals, and a hybrid too can misplace such a shell. At a charge of +5 the correction for the cell's size is 1.6 eV. It takes the charge as a point, and hasn't been tested here at so high a charge, so what rests on that state is less sure than usual.", "The charge +4 is stable by only 0.11 eV, which is within this method's error, so it may not be stable at all. In such a compound of Ta, HSE06's gap may be too wide as well as too narrow, and the levels' depths err with it."], "on_the_method": {"known_error": "This sort of defect wasn't checked systematically, but donors' levels deeper than 0.1 eV were 0.3 eV from measured ones on average, and anion vacancies' 0.5 eV."}}, "run_times": {"this_property": ["Our DFT code, r²SCAN single point (34 atoms, 32 k-points): 22 s on 4 vCPUs (Intel Xeon Platinum 8259CL).", "Our DFT code, HSE06 single point with band energies (34 atoms, 32 k-points, bands at 2 k-points): 96 s on 16 vCPUs (AMD EPYC).", "Our DFT code, r²SCAN single point with band energies (34 atoms, 50 k-points, bands at 4 k-points): 31 s on 4 vCPUs (Intel Xeon Platinum 8124M).", "Our DFT code, r²SCAN DFPT Γ-point phonons, permittivity and Born charges with their ground state (34 atoms, 49 k-points, further k-points of its own for the field's response): 2.8 min on 16 vCPUs (AMD EPYC).", "pydefect, finite-size charge corrections, 27 runs: 2 to 3 s each on 4 vCPUs, summing to 65 s.", "Its runs, timed or not, include those on the perfect crystal, and the semilocal search for the defect's structures."]}}